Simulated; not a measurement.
{"formula": "Cu2CdSnSe3S", "space_group": "Cm", "property": "electronic permittivity and Born charges", "method": {"name": "HSE06 perturbation theory, with the ions held, on the structure from r²SCAN", "program": "dft", "known_error": "In our tests of HSE06 on 19 crystals without moments, the electronic permittivity was typically 2% from the measured one, and at worst 35% too low."}, "notes": ["The structure's stability wasn't tested in HSE06.", "The remaining notes are on the crystal's structure and ground state.", "r²SCAN puts Cu's and Ag's filled d levels too high, so such a compound's gap is typically 0.6 to 1.1 eV too narrow, and can close."], "caution": "Some of these results are doubtful; see the notes after them.", "values": {"electronic_permittivity": null, "refractive_index": null, "principal_refractive_indices": null, "birefringence": null, "reflectance_below_the_gap": null, "electronic_polarisability_Å3_per_formula_unit": null, "electronic_permittivity_tensor": null, "born_charges_e": null}, "structure": {"cell": {"a": 8.172, "b": 8.185, "c": 6.962, "beta": 125.59}, "sites": [["Cu", "4b", 0, 0.2357, 0], ["Cd", "2a", 0.4854, 0, 0.4789], ["Sn", "2a", 0.9977, 0, 0.4849], ["Se", "2a", 0.6104, 0, 0.2018], ["Se", "4b", 0.1355, 0.2452, 0.7686], ["S", "2a", 0.0995, 0, 0.2129]], "relaxed_in": "r²SCAN", "starting_structure": "a calculated one from the Open Quantum Materials Database"}, "ground_state": {"method": "r²SCAN", "program": "dft", "energy_above_hull_meV_per_atom": 13, "magnetic_order": "none"}, "notes_on_the_results": {"notes": ["The numbers that follow are only as calculated, and are too unsure to count as results. The response to a field didn't converge with the k-points of our usual mesh, and no finer one was run.", "Electronic permittivity ε∞, with the ions held: 7.81 along b, and from 7.55 to 8.28 in the plane of a and c, with a mean of 7.88. Well below the gap and above the vibrations, the mean gives a refractive index of 2.807, and the birefringence is 0.130.", "Born charges in e, as means over directions: Cu +1.01, Cd +2.37 (principal values +2.02, +2.54 and +2.56), Sn +2.94, Se1 −1.78 (principal values −2.35, −1.66 and −1.34), Se2 −1.75 (principal values −2.34, −1.69 and −1.22), S −2.04 (principal values −2.77, −1.94 and −1.41).", "Where the gap without exact exchange is narrow or closed, as it is here, HSE06's electronic permittivity can be far off.", "Spin–orbit coupling closes the gap in r²SCAN, so these values, which leave it out, may be far off."]}, "run_times": {"this_property": ["HSE06 single point (8 atoms, 45 k-points): 22 s on 16 vCPUs (AMD EPYC).", "HSE06 DFPT permittivity and Born charges with their ground state (8 atoms, 45 k-points): 18 min on 16 vCPUs (AMD EPYC).", "Together these used 4.8 vCPU-hours."]}}